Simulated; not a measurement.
{"formula": "Cs2MgI3Br", "space_group": "Immm", "property": "orbital make-up of the electronic states", "method": {"name": "r²SCAN+rVV10, with Löwdin's projections of the states", "program": "our DFT code", "known_error": "In our tests on 61 crystals, our DFT code and VASP agreed within 0.05 eV on a centre and 1 point on a share nine times in ten, but another choice of orbitals often changes a share by 10 to 60% of itself, and typically moves a centre by 0.1 eV, or by 0.3 for an early metal's d and 0.7 for a metal's p."}, "notes": ["Our DFT code projects the states on free atoms' orbitals, made orthogonal by Löwdin's method, and our own script averages over energy, so counts and shares are approximate.", "A shell's centre is the mean energy of the middle 80% of its filled states, over all its element's atoms, and its marks are the means around their 10% and 90% points. Its count includes its share of the bonds, so a formally empty shell has one too.", "Energies are from the valence-band top, and states are counted down to −17 eV. A shell may have gaps between its marks, so its centre is a mean and needn't be a level. Weight in a distant band can pull a mark far out, and the centre too.", "The shares of the highest filled and the lowest empty state are means over any states that are degenerate with them. Those within 0.3 eV can differ, since a flatter band nearby can outweigh that state.", "The empty d shell of Cs isn't projected on, so the other atoms' shares take in part of that weight.", "These states are calculated without spin–orbit coupling, which would split Br 4p, Cs 5p and I 5p.", "The remaining notes are on the crystal's structure and ground state.", "The gap of a halide in r²SCAN+rVV10 is typically 25 to 35% too narrow, by our tests.", "With spin–orbit coupling a gap in r²SCAN+rVV10 is usually too narrow, so it needn't be nearer the real one than the gap without."], "caution": "Some of these results are doubtful; see the notes after them.", "structure": {"cell": {"a": 5.401, "b": 5.791, "c": 18.826}, "sites": [["Cs", "4i", 0, 0, 0.3588], ["Mg", "2a", 0, 0, 0], ["I", "2d", 0.5, 0, 0.5], ["I", "4i", 0, 0, 0.1563], ["Br", "2b", 0, 0.5, 0.5]], "relaxed_in": "r²SCAN+rVV10", "starting_structure": "a calculated one from the Alexandria database"}, "values": {"filled_shells": {"Cs 5p": {"electrons_per_atom": 6.0, "centre_eV": -6.98, "lower_mark_eV": -7.1, "upper_mark_eV": -6.9}, "I 5p": {"electrons_per_atom": 5.7, "centre_eV": -0.87, "lower_mark_eV": -2.3, "upper_mark_eV": -0.2}, "Br 4p": {"electrons_per_atom": 5.8, "centre_eV": -1.7, "lower_mark_eV": -3.3, "upper_mark_eV": -0.4}}, "shares_within_0.3_eV_of_the_valence_band_top_percent": {"I 5p": 85, "Br 4p": 13, "the rest": 2}, "shares_within_0.3_eV_of_the_conduction_band_bottom_percent": {"I 5p": 14, "Br 4p": 1, "the rest": 85}, "shares_of_the_highest_filled_state_percent": {"I 5p": 98, "Br 4p": 1, "the rest": 2}, "shares_of_the_lowest_empty_state_percent": {"I 5p": 12, "the rest": 88}}, "ground_state": {"method": "r²SCAN+rVV10", "program": "our DFT code", "energy_above_hull_meV_per_atom": 21, "magnetic_order": "none"}, "notes_on_the_results": {"notes": ["The highest energy at which Cs 5p holds most of the states is −6.88 eV, and the next band begins 2.70 eV above that.", "The rest of the states lies in shells that aren't named, such as most elements' outer s, or in no orbital, as between the atoms. At the conduction-band bottom it is so large that the named shells are a poor description. Most metals' empty p shells aren't projected on, so their neighbours' counts and shares take in part of that weight."]}, "run_times": {"this_property": ["Our DFT code, r²SCAN+rVV10 single point with density of states (7 atoms, 5×5×5 k-mesh, 11×11×11 k-mesh for the density of states): 32 s on 16 vCPUs (Intel Xeon)."]}}